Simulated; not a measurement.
{"formula": "FrY(CO3)2", "space_group": "C2/c", "property": "band gap", "method": {"name": "HSE06, without phonons or spin–orbit coupling, but for the values that name the coupling", "program": "dft"}, "notes": ["The change that spin–orbit coupling makes to the gap is from HSE06 made self-consistent with it.", "Coordinates of k are in the reciprocal axes of the conventional cell.", "The remaining notes are on the crystal's structure and ground state.", "Nearly all the compounds of Fr from which the hull is built are copies of like elements' compounds, so a missing competing phase is likelier than usual."], "structure": {"cell": {"a": 9.121, "b": 9.204, "c": 7.478, "beta": 111.34}, "sites": [["Fr", "4e", 0, 0.0926, 0.25], ["Y", "4e", 0, 0.591, 0.25], ["C", "8f", 0.2167, 0.3674, 0.2298], ["O", "8f", 0.0843, 0.3784, 0.0838], ["O", "8f", 0.1789, 0.2259, 0.7627], ["O", "8f", 0.2335, 0.4571, 0.3676]], "relaxed_in": "r²SCAN", "starting_structure": "a guess, made by putting other elements into another crystal's structure, with its cell estimated from like compounds, by learned potentials and a fit to DFT's volumes"}, "values": {"band_gap_eV": 6.03, "gap_type": "direct", "valence_top_at": "zone-boundary point k = (0, 1, 0)", "conduction_bottom_at": "zone-boundary point k = (0, 1, 0)", "least_direct_gap_eV": 6.03, "band_gap_with_spin_orbit_eV": 6.01, "least_direct_gap_with_spin_orbit_eV": 6.01}, "ground_state": {"method": "r²SCAN", "program": "dft", "energy_above_hull_meV_per_atom": 0, "band_gap_eV": 4.75, "band_gap_with_spin_orbit_eV": 4.74, "magnetic_order": "none"}, "notes_on_the_results": {"on_the_method": {"known_error": "In our tests on 19 crystals other than halides to which it gave over 6 eV, HSE06 missed the measured gap, mostly an edge of absorption, by 0.65 eV on average, and was usually too narrow."}}, "run_times": {"this_property": ["HSE06 single point with band energies (20 atoms, 18 k-points, bands at 4 k-points): 16 s on 16 vCPUs (Intel Xeon).", "HSE06 single point (20 atoms, 12 k-points): 7 s on 16 vCPUs (AMD EPYC).", "HSE06+SOC single point (20 atoms, 12 k-points): 2.0 min on 32 vCPUs (Intel Xeon).", "Together these used 70 vCPU-minutes."]}}